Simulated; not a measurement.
{"formula": "Ta4AlC3", "space_group": "P6_3/mmc", "property": "relaxed structure and ground state", "method": {"name": "r²SCAN", "program": "dft", "spin_orbit_shift_from": {"band gap": "r²SCAN+SOC", "formation energy": "r²SCAN+SOC"}, "in_general": "The crystal is relaxed with density functional theory in a plane-wave PAW code, using r²SCAN, a meta-GGA functional, with spin. DFT starts from a learned potential's guess (PET-MAD or PET-OMat) where that lies near the starting structure, and from the starting structure too where the guess goes far. A few collinear magnetic orders are tried wherever a moment survives, and the relaxation keeps the starting symmetry unless such an order lowers it. All this is at 0 K, for perfectly ordered crystals, without zero-point energy, spin–orbit coupling, a Hubbard U or long-range dispersion forces.", "caveats": ["Two forms have this group. This is β, with some Ta in trigonal prisms of C, and α is calculated apart."]}, "values": {"volume_Å3_per_atom": 12.71, "density_g_per_cm3": 12.85, "formation_energy_eV_per_atom": -0.586, "cohesive_energy_eV_per_atom": 7.87, "band_gap_eV": 0.0, "formation_energy_with_spin_orbit_eV_per_atom": -0.585, "band_gap_with_spin_orbit_eV": 0.0, "magnetic_order": "none"}, "structure": {"cell": {"a": 3.089, "c": 24.614}, "sites": [["Ta", "4f", "1/3", "2/3", 0.0547], ["Ta", "4f", "1/3", "2/3", 0.6593], ["Al", "2c", "1/3", "2/3", 0.25], ["C", "2a", 0, 0, 0], ["C", "4e", 0, 0, 0.1104]], "relaxed_in": "r²SCAN", "starting_structure": "a calculated one from the Materials Project", "before_relaxation": {"space_group": "P6_3/mmc", "cell": {"a": 3.108, "c": 24.682}, "sites": [["Ta", "4f", "1/3", "2/3", 0.0546], ["Ta", "4f", "1/3", "2/3", 0.6592], ["Al", "2c", "1/3", "2/3", 0.25], ["C", "2a", 0, 0, 0], ["C", "4e", 0, 0, 0.1103]]}}, "notes_on_the_results": {"notes": ["Relaxed Ta₄AlC₃: space group P6_3/mmc, 16 atoms in the primitive cell, 12.71 Å³ per atom, 12.85 g/cm³", "Neighbours: Ta1 has 6 C (3 at 2.23 and 3 at 2.25 Å) and 12 Ta (6 at 3.09, 3 at 3.13 and 3 at 3.23 Å) [TaC₆ trigonal prism]. Ta2 has 3 C at 2.15 Å, 3 Al at 2.86 Å and 9 Ta (6 at 3.09 and 3 at 3.13 Å). Al has 6 Ta at 2.86 Å and 6 Al at 3.09 Å [anticuboctahedron]. C1 has 6 Ta at 2.23 Å. C2 has 6 Ta (3 at 2.15 and 3 at 2.25 Å).", "Formation energy: −0.586 eV per atom, from bcc Ta (space group Im-3m), fcc Al (space group Fm-3m) and graphite (space group P6_3/mmc).", "Magnetism: no moments. No lower state came from starting with parallel spins.", "Band gap (r²SCAN): none, so it is a metal. Its electrons could fill whole bands, but these overlap the next by at least 1.70 eV. The density of states at the Fermi level, averaged over about 0.1 eV, is 0.24 per eV per atom.", "In r²SCAN it is a metal with spin–orbit coupling and without it. The coupling hardly changes the density of states at the Fermi level.", "In r²SCAN the coupling raises the formation energy by 0.001 eV per atom, to −0.585."]}, "run_times": {"this_calculation": ["The learned potential PET-MAD, first guess at the structure, which DFT may not use (16 atoms): 8 s on 4 vCPUs (AMD EPYC).", "r²SCAN single point, 5 runs (16 atoms): from 9 s (288 k-points, light settings) to 34 s (288 k-points, spin-polarised, light settings) on 4 vCPUs (AMD EPYC), summing to 93 s.", "r²SCAN relaxation, 2 runs (16 atoms, 6 steps): 45 s (512 k-points) and 46 s (288 k-points) on 16 vCPUs (Intel Xeon).", "r²SCAN single point with band energies (16 atoms, 338 k-points, bands at 116 k-points): 11 s on 16 vCPUs (AMD EPYC).", "r²SCAN single point with density of states (16 atoms, 200 k-points, 1,600-point k-mesh for the density of states): 4 s on 16 vCPUs (AMD EPYC).", "r²SCAN+SOC single point with density of states (16 atoms, 200 k-points, 1,600-point k-mesh for the density of states): 2.2 min on 16 vCPUs (Intel Xeon).", "Together these used 70 vCPU-minutes."]}}